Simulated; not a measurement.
{"formula": "Nb2O5", "space_group": "C2/c", "property": "a dopant's or impurity's charge states, levels and formation energy", "of": {"defect": "Cl on O's site", "site": ["O", "8f", 0.1099, 0.4453, 0.9734]}, "series": ["Guests on O's site in Nb2O5 (C2/c)", "Cl on O's site in different crystals"], "results": {"r²SCAN": {"method": {"name": "r²SCAN supercell at one k-point, searched from several starting structures in PBEsol, corrected for its size, and set against HSE06's band edges, with the energies of the states that are stable or nearly so from a larger supercell of 168 atoms", "program": "VASP 6.6.1 for the supercells and the alignment of the band edges, and our DFT code for the host's permittivities, gap in HSE06 and competing phases, with our own scripts for the search, the relaxations and the size correction", "known_error": "As it's run here, 16 levels of single donors were 0.12 eV from measured ones on average, or 39% of their mean depth. It gave no value for 4 more, which may be the harder ones. The tests of the method as it's run here weren't blind: the calculation, and our rules for which values count, were refined after results on those cases had been seen, though nothing was fitted to them. With earlier builds and no larger supercell, a blind test missed our pass mark on 20 donors, whose depths were 0.15 eV from measured ones on average (75% of the mean depth). Formation energies were checked only for 8 interstitial 3d metals in Si, and were 0.43 eV (16%) from measured ones on average, and mostly too low.", "formation_energies": "They are VASP's, all lowered by 0.09 eV, which is our DFT code's difference from it on single points at a charge of +1, each with its own elements. That is because VASP's PAW files here are lighter."}, "values": {"host_band_gap_in_HSE06_eV": 4.06, "stable_charges": [1, 0], "further_charges_may_be_stable": true, "transition_levels": [{"charges": "+1/0", "rests_on": "the carrier's orbital in the distorted cell without it, which avoids self-interaction", "above_valence_band_eV": 3.5, "below_conduction_band_eV": 0.56, "kind": "electron localised at the defect"}], "formation_energy_with_fermi_level_at_valence_band_top_eV": {"+1": -2.01, "0": 1.5}, "formation_energy_with_fermi_level_in_mid_gap_eV": 0.02, "growth_for_these_energies": {"favours_the_defect": "most", "chemical_potentials_from_elements_at_0_K_eV": {"Cl": -1.6, "O": -3.19}, "in_equilibrium_with": ["solid Nb₃O₇Cl from the Materials Project", "solid Nb₁₂O₂₉ from the Materials Project"]}, "unpaired_electrons": {"+1": 0, "0": 1}, "capture_of_a_carrier": {"charge_before": 0, "captures": "hole", "zero_phonon_line_eV": 3.5, "relaxation_energy_eV": 0.58, "mean_phonon_energy_meV": 81, "huang_rhys_factor": 7.1, "classical_barrier_to_nonradiative_capture_eV": 3.71, "emission_peak_if_radiative_eV": 2.93, "emission_width_at_300_K_eV": 0.53}}, "bader_charges": {"method": "Bader's partition of r²SCAN's density in our DFT code, on VASP's structures and spins, in units of e. They are usually much smaller than formal charges.", "by_the_cell's_charge": {"+1": {"guest": -0.57, "atom_that_it_replaces": -1.08, "nearest_neighbours": [{"element": "Nb", "count": 2, "mean_charge": 2.83, "in_the_perfect_crystal": 2.88}, {"element": "O", "count": 6, "mean_charge": -1.09, "in_the_perfect_crystal": -1.1}]}}}, "second_code": {"method": "Our DFT code repeated the stable states in r²SCAN as single points on VASP's structures and spins, with its own PAW files and its own energies of the elements. It then searched each for a lower electronic state, with the spin free and the atoms held. The structures, the band edges, any change in a larger supercell and any hydrogen-like estimate are taken from the first calculation, so those aren't checked. For a localised carrier only the closed shell at its structure was repeated, since its energy is taken from that.", "levels_above_valence_band": {"(+1/0)": {"VASP_eV": 3.5, "dft_eV": 3.51, "difference_as_percent_of_the_gap": 0.1}}, "formation_energy_from_the_elements_in_mid_gap": {"VASP_eV": 1.71, "dft_eV": 1.62, "difference_as_percent": -5.0}, "search_by_charge": {"+1": "It found no state more than 0.05 eV lower."}}}, "HSE06": {"method": {"name": "HSE06 supercell at one k-point, with the atoms relaxed from where r²SCAN left them after a search in PBEsol, and also from where the other hybrid did, and corrected for its size, with r²SCAN's changes of energy in a larger supercell of 168 atoms", "program": "Our DFT code, after the semilocal runs in VASP 6.6.1, with our own scripts for the search, the relaxations and the size correction", "known_error": "As it's run here, 19 levels of single donors were 0.10 eV from measured ones on average, or 32% of their mean depth. It gave no value for 1 more, which may be the harder ones. The tests of the method as it's run here weren't blind: the calculation, and our rules for which values count, were refined after results on those cases had been seen, though nothing was fitted to them. With an earlier build of VASP, no larger supercell and the atoms held, a blind test missed our pass mark on 20 donors, whose depths were 0.13 eV from measured ones on average (59% of the mean depth)."}, "values": {"host_band_gap_eV": 4.08, "stable_charges": [1, 0], "further_charges_may_be_stable": true, "transition_levels": [{"charges": "+1/0", "above_valence_band_eV": 3.6, "below_conduction_band_eV": 0.49}], "capture_of_a_carrier": {"charge_before": 0, "captures": "hole", "zero_phonon_line_eV": 3.6, "relaxation_energy_eV": 0.78, "mean_phonon_energy_meV": 84, "huang_rhys_factor": 9.3, "classical_barrier_to_nonradiative_capture_eV": 2.53, "emission_peak_if_radiative_eV": 2.81, "emission_width_at_300_K_eV": 0.63}}}, "DD-RSH-CAM": {"method": {"name": "DD-RSH-CAM supercell at one k-point, with the atoms relaxed from where r²SCAN left them after a search in PBEsol, and corrected for its size, with r²SCAN's changes of energy in a larger supercell of 168 atoms", "program": "Our DFT code, after the semilocal runs in VASP 6.6.1, with our own scripts for the search, the relaxations and the size correction", "known_error": "As it's run here, 20 levels of single donors were 0.15 eV from measured ones on average, or 50% of their mean depth, and mostly too deep. The tests of the method as it's run here weren't blind: the calculation, and our rules for which values count, were refined after results on those cases had been seen, though nothing was fitted to them. With an earlier build of VASP, no larger supercell and the atoms held, a blind test missed our pass mark on 17 donors, whose depths were 0.19 eV from measured ones on average (79% of the mean depth)."}, "values": {"host_band_gap_eV": 4.82, "stable_charges": [1, 0, -1], "further_charges_may_be_stable": true, "transition_levels": [{"charges": "+1/0", "above_valence_band_eV": 4.03, "below_conduction_band_eV": 0.79}, {"charges": "0/-1", "above_valence_band_eV": 4.57, "below_conduction_band_eV": 0.24}], "capture_of_a_carrier": {"charge_before": 0, "captures": "hole", "zero_phonon_line_eV": 4.03, "relaxation_energy_eV": 0.89, "mean_phonon_energy_meV": 85, "huang_rhys_factor": 10.4, "classical_barrier_to_nonradiative_capture_eV": 2.76, "emission_peak_if_radiative_eV": 3.13, "emission_width_at_300_K_eV": 0.67}}}}, "agreement": "The functionals r²SCAN, HSE06 and DD-RSH-CAM agree that this defect can turn positive (a donor level), but not on whether it can also turn negative (an acceptor level): in r²SCAN and HSE06 it is stable at a charge of +1 and 0; in DD-RSH-CAM at +1, 0 and −1. A level counts here however deep it is, and needn't dope the crystal. In HSE06 a state at a disputed charge isn't counted, so that difference may not be real. Further charges may be stable in each. The one level that can be compared is (+1/0): r²SCAN, HSE06 and DD-RSH-CAM put it 86%, 88% and 84% of the way up their gaps, and differ by 4% of the gap. These results aren't independent: the hybrids start from r²SCAN's structures and spins, or from each other's, and try no other charge, and r²SCAN takes HSE06's band edges.", "formation_energy_from_the_elements_in_mid_gap": {"about": "The guest comes from its element at 0 K, and any atom that it replaces returns to its own, so no compound limits their chemical potentials. The Fermi level is in the middle of HSE06's gap, and each method has its own lowest charge there. The elements have r²SCAN's structures and magnetic orders in each method, but for weak moments and moves worth under 0.05 eV, and any change that r²SCAN found in a larger supercell is added in each. Unless it's noted otherwise, the r²SCAN and rev-vdW-DF2 values are VASP's, shifted by our DFT code's difference from it on single points in r²SCAN. The HSE06 value comes from the same code and supercells as its levels, with no dispersion forces. The rev-vdW-DF2 value comes from single points in VASP on r²SCAN's structures and spins, at each charge within 0.5 eV of the lowest in r²SCAN. HSE06's and rev-vdW-DF2's formation energies haven't been checked against measurements.", "r²SCAN": {"program": "VASP, shifted towards our DFT code", "charge": 1, "energy_eV": 1.62}, "HSE06": {"program": "our DFT code", "charge": 1, "energy_eV": 1.62, "by_charge_with_fermi_level_at_valence_band_top_eV": {"+1": -0.41, "0": 3.18}}, "rev-vdW-DF2": {"program": "VASP, shifted towards our DFT code", "charge": 1, "energy_eV": 1.59}, "agreement": {"on_the_sign": "they agree", "spread_eV": 0.03, "spread_as_percent_of_the_mean_size": 2}}, "explaining_quantities": {"about": "These are for the first supercell, and the charges that came out stable, except those whose energy is only an estimate. Each functional relaxes from the last one's structure, and stops once it's predicted to gain under 8 meV more (16 in r²SCAN, after its first step), so distances may be a few hundredths of an Å off its own minimum, or still the last one's. One k-point can split bonds that should be equal, by as much as 6% for a soft centre in a narrow gap, and so a splitting of that size doesn't show a real distortion. A guest's move off its site may be false too. Orbitals are Kohn–Sham ones at the supercell's one k-point, which misses the band edges, and count from that functional's own valence-band top with no correction for the cell's charge, so they aren't transition levels. The nearest atoms needn't all be bonded.", "host_band_edges_on_r²SCAN's_structure_with_the_mean_potentials_aligned": {"r²SCAN": {"valence_band_top_eV": 0.0, "conduction_band_bottom_eV": 3.01}, "HSE06": {"valence_band_top_eV": -0.7, "conduction_band_bottom_eV": 3.36}}, "host_static_permittivity_in_r²SCAN_principal_values": [17.1, 30.3, 58.0], "r²SCAN": {"moments_and_shares": "within VASP's atomic spheres", "nearest_atoms_of_the_replaced_atom_Å": {"Nb": [1.82, 2.07]}, "by_charge": {"+1": {"no_atom_moved_in_this_functional": true, "nearest_atoms_Å": {"Nb": [2.38, 2.45], "O": [2.72, 2.81, 2.81, 2.82, 2.86, 2.87, 2.9, 2.93]}, "guest_off_its_site_Å": 0.49, "largest_move_of_a_host_atom_Å": 0.44, "the_cell's_moment_μB": 0, "highest_filled_orbital": {"eV": 0.04, "percent_on_the_guest": 33}, "lowest_empty_orbital": {"eV": 2.99, "percent_on_the_guest": 1}}, "0": {"nearest_atoms_Å": {"Nb": [2.36, 2.45], "O": [2.73, 2.82, 2.82, 2.86, 2.86, 2.86, 2.93, 2.94]}, "guest_off_its_site_Å": 0.51, "largest_move_of_a_host_atom_Å": 0.42, "percent_of_the_trapped_carrier_on_the_guest": 2}}}, "HSE06": {"moments_and_shares": "Hirshfeld's and Voronoi's, in our DFT code", "nearest_atoms_of_the_replaced_atom_Å": {"Nb": [1.78, 2.07]}, "by_charge": {"+1": {"nearest_atoms_Å": {"Nb": [2.37, 2.44], "O": [2.79, 2.8, 2.82, 2.82, 2.85, 2.88, 2.91, 2.91]}, "guest_off_its_site_Å": 0.53, "largest_move_of_a_host_atom_Å": 0.44, "the_cell's_moment_μB": 0, "highest_filled_orbital": {"eV": 0.08, "percent_on_the_guest": 42}, "lowest_empty_orbital": {"eV": 4.18, "percent_on_the_guest": 1}}, "0": {"nearest_atoms_Å": {"Nb": [2.35, 2.45], "O": [2.77, 2.8, 2.82, 2.83, 2.84, 2.87, 2.91]}, "guest_off_its_site_Å": 0.61, "largest_move_of_a_host_atom_Å": 0.39, "the_cell's_moment_μB": 1, "moment_on_the_guest_μB": 0.04, "highest_filled_orbital": {"eV": 2.95, "percent_on_the_guest": 5}, "lowest_empty_orbital": {"eV": 4.25, "percent_on_the_guest": 0}}}}, "DD-RSH-CAM": {"moments_and_shares": "Hirshfeld's and Voronoi's, in our DFT code", "nearest_atoms_of_the_replaced_atom_Å": {"Nb": [1.77, 2.06]}, "by_charge": {"+1": {"nearest_atoms_Å": {"Nb": [2.37, 2.44], "O": [2.78, 2.78, 2.82, 2.84, 2.84, 2.87, 2.92, 2.93]}, "guest_off_its_site_Å": 0.57, "largest_move_of_a_host_atom_Å": 0.44, "the_cell's_moment_μB": 0, "highest_filled_orbital": {"eV": 0.17, "percent_on_the_guest": 48}, "lowest_empty_orbital": {"eV": 4.95, "percent_on_the_guest": 1}}, "0": {"nearest_atoms_Å": {"Nb": [2.35, 2.46], "O": [2.78, 2.78, 2.82, 2.83, 2.83, 2.88, 2.9]}, "guest_off_its_site_Å": 0.65, "largest_move_of_a_host_atom_Å": 0.37, "the_cell's_moment_μB": 1, "moment_on_the_guest_μB": 0.04, "highest_filled_orbital": {"eV": 2.96, "percent_on_the_guest": 6}, "lowest_empty_orbital": {"eV": 5.01, "percent_on_the_guest": 0}}, "-1": {"nearest_atoms_Å": {"Nb": [2.36, 2.46], "O": [2.78, 2.79, 2.82, 2.82, 2.83, 2.88, 2.89, 2.94]}, "guest_off_its_site_Å": 0.65, "largest_move_of_a_host_atom_Å": 0.39, "the_cell's_moment_μB": 0, "highest_filled_orbital": {"eV": 3.63, "percent_on_the_guest": 0}, "lowest_empty_orbital": {"eV": 4.97, "percent_on_the_guest": 0}}}}}, "structure": {"host": {"relaxed_in": "r²SCAN", "relaxed_by": "our DFT code", "cell": {"a": 12.795, "b": 4.893, "c": 5.577, "beta": 104.55}, "sites": [["Nb", "8f", 0.1403, 0.2423, 0.2512], ["O", "4e", 0, 0.1056, 0.25], ["O", "8f", 0.1099, 0.4453, 0.9734], ["O", "8f", 0.2055, 0.07, 0.6279]], "starting_structure": "a measured one from the Crystallography Open Database"}, "defect_in_r²SCAN": {"supercell_vectors_Å": [[6.397, -7.339, 0.03], [-7.823, -2.446, 5.362], [-4.971, -7.339, -5.421]], "the_16_nearest_atoms_from_the_guest_by_charge_Å": {"+1": [["Nb", 0.28, -0.96, 2.16], ["Nb", 1.06, 1.98, -0.99], ["O", -0.79, -2.42, -0.95], ["O", -2.6, 0.86, 0.63], ["O", -1.87, 0.3, -2.07], ["O", -1.51, -1.48, 1.88], ["O", -0.78, 2.58, -0.94], ["O", 1.06, 0.94, -2.49], ["O", 1.28, -2.31, 1.2], ["O", 2.76, 0.94, -0.25], ["O", 2.04, -1.51, -1.56], ["O", 1.27, 2.58, 1.12], ["O", -0.43, 0.8, 2.98], ["O", 2.06, 0.15, 2.49], ["Nb", -2.56, 1.85, -0.91], ["Nb", 1.03, -3.06, -0.92]], "0": [["Nb", 0.32, -0.95, 2.14], ["Nb", 1.08, 1.97, -0.98], ["O", -0.77, -2.44, -0.94], ["O", -1.87, 0.3, -2.08], ["O", -2.6, 0.88, 0.64], ["O", -0.75, 2.59, -0.94], ["O", -1.54, -1.48, 1.91], ["O", 1.07, 0.94, -2.49], ["O", 1.34, -2.31, 1.2], ["O", 2.78, 0.93, -0.24], ["O", 2.06, -1.52, -1.55], ["O", 1.3, 2.59, 1.13], ["O", -0.4, 0.8, 3.0], ["Nb", -2.54, 1.85, -0.9], ["O", 2.13, 0.16, 2.51], ["Nb", 1.05, -3.07, -0.91]]}}}, "notes": {"on all the methods": ["Charges from +1 to −1 were calculated, in a supercell of 70 atoms whose images lie 9.7 Å apart. There, at one mean-value k-point, away from Γ, VASP relaxed 42 defect structures with PBEsol, and then, with r²SCAN, the best at each charge that the defect held. A relaxation stops, often at its first step in the second functional, once it is predicted to gain under 4 meV more in the first or 8 meV in the second (16 after its first step), and that gain is counted. One that runs out of steps may have up to 50 meV left. The size correction (after Kumagai and Oba) uses a static permittivity of 17 to 58 by axis. Of the structures in PBEsol, 12 began from random distortions on the reported site, at charges of +1, 0 and −1. Where PBEsol left other forms near the best there, the lowest few were relaxed in r²SCAN too. That stage found no clearly lower state that is counted. Each of three sites of O had its own search through the charges. The numbers here are for the site O2, on which the defect costs least in r²SCAN, to within 0.05 eV, at a charge of 0.", "At a charge of −1 the extra electrons spread widely from each of the search's usual starting structures that settled in PBEsol, whose conduction band lies too low. So four distorted starting structures were relaxed again at a k-point where that band lies 0.11 eV higher. None gave a settled structure with those electrons localised in the gap. A DX centre isn't ruled out.", "The levels on the other sites are only for information, and are from r²SCAN's energies in the first supercell, counted from HSE06's valence-band top. On O1 it costs 0.15 eV less in mid-gap, and has (+1/0) at 3.73 eV. On O3 it costs 0.47 eV more in mid-gap, and has (+1/0) at 3.68 eV.", "Only the nearest neighbours are listed, so longer bonds may be left out.", "An element's sites are numbered in the order in which the structure lists them.", "Every value leaves out spin–orbit coupling, which in r²SCAN hardly changes the host's gap.", "The host was relaxed with its symmetry kept. On a coarser k-mesh that both codes took, VASP's gap with the supercell's PAW files differs from our DFT code's in HSE06 by −0.085 eV (−2.1%), and in DD-RSH-CAM by −0.088 eV (−1.8%). The conduction-band bottom is set by our DFT code's gap, so depths below it from VASP's cells would change by as much against VASP's own.", "DD-RSH-CAM's share of exact exchange comes from the electronic permittivity in r²SCAN, and wasn't made self-consistent. Fitted to the screening in the random-phase approximation on r²SCAN's bands, its inverse range is 1.41 Å⁻¹.", "The search can still miss a lower structure. In 91 settled defects of a random sample, twelve further random starting structures at each charge that they held lowered the least energy at some Fermi level by over 0.1 eV in 11, in r²SCAN's first supercell. The median of those falls was 0.4 eV (17% of the gap), and the largest 1.9 eV. Counting unstable charges too, 27 of 424 states fell by over 0.1 eV. This record's values include no such further random structures.", "To scale any error here, 0.1 eV is 2.5% of this crystal's gap in HSE06. The tests and other runs of ours that the methods' notes cite mostly used earlier builds of the programs."], "on r²SCAN": ["Aligned by the mean electrostatic potential, HSE06's valence-band top lies 0.70 eV below r²SCAN's, and its conduction-band bottom 0.35 eV above r²SCAN's, whose gap is 3.01 eV with the supercell's settings. Unless it is said below, a deep level stays put while those edges move, so its depth changes by that edge's shift.", "With r²SCAN, VASP also relaxed the states that are stable or nearly so in a larger supercell, of 168 atoms whose images lie 12.8 Å apart, and corrected them likewise. That changed their energies by −0.04 eV at +1 and −0.06 eV at 0 with the electron trapped. The results include those changes, while the structures and the relaxation that follows a capture are the first cell's. Any other charge takes the change of the nearest one that was repeated without a trapped carrier. Counting from the valence-band top, the first cell alone gave (+1/0) at 3.53 eV.", "At the level (+1/0) the electron is localised on a single Nb (one with 1 Cl and 5 O neighbours). Its energy is taken from the orbital that it fills, in the distorted cell with that orbital empty, since r²SCAN would spread it out, and moves with the conduction-band bottom from r²SCAN to HSE06. It isn't known whether the defect can turn negative, since no starting structure put a second electron into the first one's distortion.", "At a charge of +1, it has 2 Nb at 2.38 to 2.45 Å and 6 O at 2.72 to 2.87 Å, where O had 2 Nb at 1.80 to 2.07 Å and 4 O at 2.73 to 2.95 Å, and lies 0.5 Å off the site. At a charge of 0 the defect has the localised electron. 56% of its orbital is on one Nb, with 17% in all on two more Nb nearby. The first Nb's 5 bonds to O, of 1.89 to 2.12 Å, lengthen by between 0.00 and 0.07 Å, and its bond to Cl, of 2.38 Å, shortens by 0.01 Å.", "At a charge of 0 the defect can capture a hole from the valence-band top, which frees 3.50 eV. The atoms then move, by 1.3 amu^½ Å in mass-weighted distance, and give 0.58 eV to phonons, so the emission peaks at 2.93 eV. Of that relaxation, 0.28 eV is the correction for the cell's size, mostly for the ions' polarisation beyond it. The motion and its forces are only those within the cell. By the forces that set off that motion, the phonons' mean energy is 81 meV, and so the Huang–Rhys factor is 7.1. That makes the band 0.51 eV wide at half its height in the cold, and 0.53 eV at 300 K. The two states' parabolas cross 3.7 eV up, which is the classical barrier to capture without light. Any error in HSE06's gap passes into these energies. Stiff modes rule the phonons' mean energy, so the Huang–Rhys factor is a lower bound. The hole is taken from its band's edge, though by this method it first traps itself in this crystal, by 0.42 eV, which would lower the zero-phonon line by as much. In our tests of an earlier version of this method in GaN, emission peaks were 0.15 to 0.9 eV too low, or 4 to 26% of its gap.", "Cl₂ and O₂ are taken as no richer than at 1000 K and 1 bar, and all else is at 0 K. With the Fermi level less than 2.01 eV above the valence-band top its energy is below zero, so it would form until it had pushed the Fermi level back.", "The supercell's shape and volume were held, and the strain around this Cl reaches its images, so the formation energies may be too high or too low.", "In such a compound of Nb, HSE06's gap may be too wide as well as too narrow, and the levels' depths err with it. The edges' error also passes into the formation energies of charged states, and of those with a shallow or localised carrier.", "The chemical potentials rest on energies at 0 K in r²SCAN, by our DFT code, of the elements, the host and any competing phases, each relaxed within its symmetry and searched for lower magnetic states in small cells. Those phases were picked from lists of known and predicted crystals by earlier calculations and learned potentials' estimates, so one may have been missed. Unmeasured cells that seem to be only the host with a little of the guest weren't counted."], "on HSE06": ["Our DFT code then relaxed the perfect cell and five of the defect's structures in HSE06, on the same lattice. The perfect cell's atoms moved by up to 0.11 Å, which gained 1.05 eV, and the defect's structures were given the same moves beforehand. The valence-band top and the gap of 4.08 eV are HSE06's by our DFT code for the crystal's own cell, whose atoms were relaxed likewise, but on a k-mesh and with its symmetry kept. That widened the gap by 0.02 eV.", "At each structure's end our DFT code searched for a lower electronic state, with the net spin free. The atoms were held in that search, so it can miss a state that is lower only once they have moved. For the states that count it found none more than 0.03 eV lower.", "At a charge of −1 the defect was also relaxed from the structure and spin that it has in DD-RSH-CAM, which gave no clearly lower state that it holds tightly.", "With r²SCAN, VASP also relaxed the states that are stable or nearly so in a larger supercell, of 168 atoms whose images lie 12.8 Å apart, and corrected them likewise. That changed their energies by −0.04 eV at +1 and −0.06 eV at 0. HSE06 wasn't run in that cell, and its energies at those charges are given the same changes. Any other charge takes the change of the nearest one that was repeated without a trapped carrier. Where its own electron is spread and not trapped, that state takes the change of the one without it.", "As the Fermi level rises through the gap, the defect's charge goes from +1 to 0. (+1/0) lies 3.60 eV above the valence-band top and 0.49 eV below the conduction-band bottom. No negative state was found to be stable in the gap (but no starting structure put a second electron into the first one's distortion).", "Counting from the valence-band top, the study from r²SCAN's energies, in HSE06's gap of 4.06 eV on r²SCAN's structure, has (+1/0) at 3.50 eV. That study's energy at a charge of 0 isn't plain r²SCAN's, whose self-interaction tends to spread a carrier. The trapped electron's energy is taken from its orbital, as calculated in the same structure without that carrier.", "At a charge of +1, it has 2 Nb at 2.37 to 2.44 Å and 6 O at 2.79 to 2.88 Å, where O had 2 Nb at 1.76 to 2.07 Å and 5 O at 2.68 to 3.01 Å, and lies 0.5 Å off the site. At a charge of 0, with one unpaired electron and 66% of the atoms' spin on one Nb, it has 2 Nb at 2.35 to 2.45 Å and 5 O at 2.77 to 2.84 Å, where O had 2 Nb at 1.76 to 2.07 Å and 4 O at 2.68 to 3.01 Å, and lies 0.6 Å off the site.", "The defect's own relaxation in HSE06 gained 0.06 eV at +1 and 0.06 eV at 0. With self-interaction taken out, the study in r²SCAN traps an electron 0.56 eV from the conduction-band bottom, at a charge of 0. Methods can differ by half an eV or more on such a carrier, even on one structure.", "At a charge of 0 the defect can capture a hole from the valence-band top, which frees 3.60 eV. The atoms then move, by 1.5 amu^½ Å in mass-weighted distance, and give 0.78 eV to phonons, so the emission peaks at 2.81 eV. Of that relaxation, 0.29 eV is the correction for the cell's size, mostly for the ions' polarisation beyond it. The motion and its forces are only those within the cell. By the forces that set off that motion, the phonons' mean energy is 84 meV, and so the Huang–Rhys factor is 9.3. That makes the band 0.60 eV wide at half its height in the cold, and 0.63 eV at 300 K. The two states' parabolas cross 2.5 eV up, which is the classical barrier to capture without light. Any error in HSE06's gap passes into these energies. Stiff modes rule the phonons' mean energy, so the Huang–Rhys factor is a lower bound. This hybrid's light, as it's calculated here, wasn't checked against measurement.", "These further numbers aren't settled. A state at a charge of −1 isn't counted, since a carrier is held only weakly or loosely, and a distortion that wasn't calculated might trap it. If it is counted, then by HSE06's own states, at +1, 0 and −1, the uncounted state at a charge of −1 misses being stable by 0.08 eV. The energy of so spread an electron depends on the cell. At its one k-point, the perfect crystal's lowest empty level lies 0.18 eV above the conduction-band bottom, and the electron gains up to 0.15 eV by exchange with itself.", "In such a compound of Nb, HSE06's gap may be too wide as well as too narrow, and the levels' depths err with it."], "on DD-RSH-CAM": ["Our DFT code then relaxed the perfect cell and four of the defect's structures in DD-RSH-CAM, on the same lattice. The perfect cell's atoms moved by up to 0.15 Å, which gained 1.88 eV, and the defect's structures were given the same moves beforehand. The valence-band top and the gap of 4.82 eV are DD-RSH-CAM's by our DFT code for the crystal's own cell, whose atoms were relaxed likewise, but on a k-mesh and with its symmetry kept. That hardly changed the gap. DD-RSH-CAM's share of exact exchange falls from 100% at short range to 18% at long range, which is the inverse of the crystal's electronic permittivity, and is half way between at 0.3 Å. Where a band edge is made of d levels whose shell isn't full, DD-RSH-CAM's gap can be far too wide: by 1 to 3 eV in the monoxides from MnO to NiO (Liu et al., 2020, J. Phys.: Condens. Matter 32, 015502). In our tests it is 0.7 eV too wide in TiO₂, whose shell is empty, and in LiCoO₂, whose cobalt has no moment, it is 6.5 eV where HSE06 gives 4.2.", "At each structure's end our DFT code searched for a lower electronic state, with the net spin free. The atoms were held in that search, so it can miss a state that is lower only once they have moved. At a charge of −1 the state that counts is that search's, with opposed moments and no net spin, and lies 0.19 eV below the state with no net spin from which the search began, which is part of its gain on relaxing.", "With r²SCAN, VASP also relaxed the states that are stable or nearly so in a larger supercell, of 168 atoms whose images lie 12.8 Å apart, and corrected them likewise. That changed their energies by −0.04 eV at +1 and −0.06 eV at 0. DD-RSH-CAM wasn't run in that cell, and its energies at those charges are given the same changes. Any other charge takes the change of the nearest one that was repeated without a trapped carrier. Where its own electron is spread and not trapped, that state takes the change of the one without it.", "As the Fermi level rises through the gap, the defect's charge goes from +1 to 0, then −1. (+1/0) lies 4.03 eV above the valence-band top and 0.79 eV below the conduction-band bottom. (0/−1) lies 4.57 eV above the valence-band top and 0.24 eV below the conduction-band bottom.", "Counting from the valence-band top, the study from r²SCAN's energies, in HSE06's gap of 4.1 eV, has (+1/0) at 3.50 eV. That puts (+1/0) 0.56 eV below HSE06's conduction-band bottom. That study's energy at a charge of 0 isn't plain r²SCAN's, whose self-interaction tends to spread a carrier. The trapped electron's energy is taken from its orbital, as calculated in the same structure without that carrier.", "At a charge of +1, it has 2 Nb at 2.37 to 2.44 Å and 6 O at 2.78 to 2.87 Å, where O had 2 Nb at 1.75 to 2.07 Å and 4 O at 2.67 to 2.83 Å, and lies 0.6 Å off the site. At a charge of 0, with one unpaired electron and 71% of the atoms' spin on one Nb, it has 2 Nb at 2.35 to 2.46 Å and 5 O at 2.78 to 2.83 Å, where O had 2 Nb at 1.75 to 2.07 Å and 3 O at 2.67 to 2.83 Å, and lies 0.7 Å off the site. At a charge of −1, it has 2 Nb at 2.36 to 2.46 Å and 6 O at 2.78 to 2.88 Å, where O had 2 Nb at 1.75 to 2.07 Å and 3 O at 2.67 to 2.83 Å, and lies 0.6 Å off the site.", "The defect's own relaxation in DD-RSH-CAM gained 0.10 eV at +1, 0.12 eV at 0 and 0.39 eV at −1. With self-interaction taken out, the study in r²SCAN traps an electron 0.56 eV from the conduction-band bottom, at a charge of 0. Methods can differ by half an eV or more on such a carrier, even on one structure.", "At a charge of 0 the defect can capture a hole from the valence-band top, which frees 4.03 eV. The atoms then move, by 1.6 amu^½ Å in mass-weighted distance, and give 0.89 eV to phonons, so the emission peaks at 3.13 eV. Of that relaxation, 0.30 eV is the correction for the cell's size, mostly for the ions' polarisation beyond it. The motion and its forces are only those within the cell. By the forces that set off that motion, the phonons' mean energy is 85 meV, and so the Huang–Rhys factor is 10. That makes the band 0.65 eV wide at half its height in the cold, and 0.67 eV at 300 K. The two states' parabolas cross 2.8 eV up, which is the classical barrier to capture without light. Any error in DD-RSH-CAM's gap passes into these energies. Stiff modes rule the phonons' mean energy, so the Huang–Rhys factor is a lower bound. This hybrid's light, as it's calculated here, wasn't checked against measurement.", "No starting structure put a second electron into the first one's distortion, so a state with two may lie lower than any here, which would deepen its level or add one."]}, "run_times": ["HSE06 single point, with a search for lower states, in our DFT code, 2 runs (70 atoms): 125 to 276 s each on 8 vCPUs (AMD EPYC).", "HSE06 relaxation, with a search for lower states, in our DFT code, 6 runs (70 atoms): 216 to 1,340 s each on 8 vCPUs (AMD EPYC, Intel Xeon).", "HSE06 band edges of the host in our DFT code (14 atoms): 23 s on 16 vCPUs (AMD EPYC).", "HSE06 relaxation of the host's own cell in our DFT code (14 atoms): 71 s on 8 vCPUs (AMD EPYC).", "HSE06 band edges of the host in our DFT code (14 atoms): 105 s on 8 vCPUs (Intel Xeon).", "DD-RSH-CAM single point, with a search for lower states, in our DFT code, 2 runs (70 atoms): 237 to 458 s each on 8 vCPUs (AMD EPYC).", "DD-RSH-CAM relaxation, with a search for lower states, in our DFT code, 5 runs (70 atoms): 336 to 2,680 s each on 8 vCPUs (AMD EPYC, Intel Xeon).", "DD-RSH-CAM band edges of the host in our DFT code (14 atoms): 26 s on 16 vCPUs (AMD EPYC).", "DD-RSH-CAM relaxation of the host's own cell in our DFT code (14 atoms): 243 s on 8 vCPUs (Intel Xeon).", "DD-RSH-CAM band edges of the host in our DFT code (14 atoms): 176 s on 8 vCPUs (Intel Xeon).", "HSE06 single point of a reference in our DFT code, 2 runs (2 atoms): 6 to 10 s each on 8 vCPUs (AMD EPYC).", "r²SCAN single point, with a search for lower states, in our DFT code, 3 runs (70 atoms): 62 to 86 s each on 8 vCPUs (AMD EPYC, Intel Xeon).", "r²SCAN single point of a reference in our DFT code, 2 runs (2 atoms): 4 to 9 s each on 8 vCPUs (AMD EPYC)."]}